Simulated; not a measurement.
{"formula": "Co2TiSn", "space_group": "Fm-3m", "property": "optical response and colour of a metal", "method": {"name": "r²SCAN", "program": "dft", "known_error": "In our tests on 21 metals, its reflectance near 633 nm missed the measured one by 4 percentage points in the median, but by 19 to 28 in copper, TiN and AuAl₂, and in an earlier test by 38 in VN."}, "notes": ["The spectrum is that of independent particles, without local fields or spin–orbit coupling. The free electrons' damping isn't calculated, but taken as 0.1 eV. The transitions between bands are smeared by 0.1 eV, and their lifetimes, which would smooth peaks and dips, are left out.", "A reflectance is a flat surface's at normal incidence, and the colour is that of its mirror reflection in daylight. They and ε are means over polarisations. The film is free-standing and has that mean ε, and the sunlight is AM1.5G. The sphere is far smaller than the wavelength, and a value for a range is a mean over photon energy. The dip is the lowest clear local minimum from 390 to 750 nm, and its place is only rough.", "These are the figures of the magnetic order that is given, and can change much with that order. The plasma energy and colour can be far off if the moments are false.", "The lowest plasmon is taken as the first energy at which ε₁ rises through zero with an ε₂ under 2, or under 5 if that zero is sharp. The strongest peak of energy loss can lie far higher. Over 8 eV ε₁ often grazes zero, so the plasmon can be many eV wide, and another zero could have counted. Its energy hasn't been tested against measurement.", "The remaining notes are on the crystal's structure and ground state.", "r²SCAN can give a metal moments that are too large, or that the real one lacks, and can choose the wrong order."], "values": {"unscreened_plasma_energy_of_free_electrons_eV": 2.95, "lowest_plasmon_eV": 15.65, "interband_onset_eV": null, "reflectance_percent": {"450 nm": 57, "550 nm": 61, "633 nm": 55, "650 nm": 53}, "permittivity_at_633_nm": {"ε1": 35, "ε2": 21}, "dip_in_reflectance": {"wavelength_nm": 400, "reflectance_percent": 51}, "interband_ε2": {"0.5 eV": 8.9, "0.75 eV": 7.6, "1 eV": 7.2, "1.25 eV": 11, "1.5 eV": 11, "2 eV": 25, "3 eV": 19, "5 eV": 9.9}, "colour_CIELAB": {"L*": 81, "a*": -4, "b*": 2, "C*": 4}, "sunlight_absorbed_by_an_opaque_piece_percent": 50, "daylight_through_a_10_nm_film_percent": 11, "absorption_of_a_small_sphere_in_water_um2_per_um3": {"400 to 700 nm": 8.0, "700 to 1350 nm": 2.2}, "mean_interband_ε2_from_800_to_2500_nm": 9.0}, "structure": {"cell": {"a": 6.056}, "sites": [["Co", "8c", 0.25, 0.25, 0.25], ["Ti", "4a", 0, 0, 0], ["Sn", "4b", 0.5, 0.5, 0.5]], "relaxed_in": "r²SCAN", "starting_structure": "a measured one from the Crystallography Open Database"}, "ground_state": {"method": "r²SCAN", "program": "dft", "energy_above_hull_meV_per_atom": 0, "magnetic_order": "ferromagnetic"}, "notes_on_the_results": {"notes": ["The mean ε₁ first rises through zero at 0.59 eV, but with an ε₂ of 13 that is too damped to count as a plasmon. The lowest zero that is sharp, or has little loss, is the plasmon at 15.65 eV.", "Up to 8 eV, the mean ε₂ of the transitions between bands has a local peak of 41 at 2.2 eV. It is already over 1 at 0.3 eV, the lowest energy that is looked at, so no onset is given. A clear window, in which it stays under 1 just above the plasmon, is looked for only where the plasmon lies under 5 eV.", "Between 0.5 and 5 eV, a small sphere of it in water absorbs with its most prominent peak at 0.59 eV, where its cross-section for each volume is 4.7 μm² per μm³ and ε is 0.25 + 12i. By 5 eV that cross-section has risen further, to 54. The sphere's plasmon needs ε₁ near −3.5 and a small ε₂."]}, "run_times": {"this_property": ["r²SCAN single point with independent-particle optics (4 atoms, 16×16×16 k-mesh, 33 empty bands, spin-polarised): 4.3 min on 4 vCPUs (Intel Xeon)."]}}